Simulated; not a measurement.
{"step": "Ru(Cp)* + H* → Ru* + CpH*", "abbreviations": {"CpH": "cyclopentadiene, C5H6", "Cp": "cyclopentadienyl, C5H5"}, "face": "RuAl(110)", "about": "Part of a network of reactions for the thermal atomic layer deposition of RuAl on itself. The slab was cut from the crystal at rev-vdW-DF2's lattice (a = 2.993 Å), and is 6.3 Å thick, with its lowest 50% of atoms held and Al and Ru outermost. In rev-vdW-DF2 its surface energy is 42% above that of the lowest face that was tried, (100), at chemical potentials midway between those of the film's equilibria with its two neighbouring solids. In rev-vdW-DF2's tests of this slab with Cl, CO and an adatom, a finer k-mesh than the energies' moved an energy of adsorption by up to 0.007 eV (0.4%), a wider cell (where the site was the same) by 0.01 eV (0.6%), and more held layers by 0.05 eV (2.7%), where the percentages are of those energies' mean size. The clean slab has no moment in rev-vdW-DF2, but r²SCAN+rVV10 has a magnetic state that is 1 meV an atom lower, which isn't used.", "method": "Plane-wave PAW DFT in our DFT code. rev-vdW-DF2 made the structures and vibrations, from starts that learned potentials proposed, and r²SCAN+rVV10, optB88-vdW and RPBE are single points on those structures. optB88-vdW is close kin to rev-vdW-DF2, so their agreement shows little, and RPBE has no dispersion, so it binds large fragments too weakly. A star marks what is adsorbed. Each fragment is alone in its cell on a clean face, where a film that grows is crowded and rough. Energies are electronic, with no zero-point energy unless they say so. The slab is Al32Ru32, with its lowest 32 atoms held, in a cell of 1.01 nm² by 25 Å, with a dipole correction. Its k-mesh is 2×2 shifted for structures and 3×3 for energies, which are extrapolated from a Gaussian smearing of 0.2 eV. Each energy had a search for lower electronic states. rev-vdW-DF2's also tested for a magnet, and the other methods have spin only where it found one. Wavenumbers are with the slab held still, so by the reduced mass the stretch of a bond to one of its atoms is too low, by up to about half where that atom is much the lighter. Reactants and products are each at their lowest found, and apart, from runs that aren't among those timed here. Atoms count as bonded within 1.22 times the sum of their covalent radii plus 0.1 Å, and hollows of different stacking aren't told apart.", "search": "The learned potential PET-MAD began 64 scans, and refined the lowest. Another learned potential climbed from 32 copies of the lowest tops. DFT tried 2 of the lowest paths, and a lower one may exist. Moves between sites and conformers are taken to be faster than the step. One calculator jumped between all these structures, which is the likely cause of any warning on its trajectory's energy.", "known_errors": ["Against 15 barriers of small molecules on Ru, Rh, Ir and NiAl, derived from measurements (three are those of functionals that match molecular beams, one of them RPBE), the mean absolute error was 0.41 eV (46% of the mean size) in rev-vdW-DF2, 0.50 (55%) in r²SCAN+rVV10, 0.35 (39%) in optB88-vdW and 0.16 (18%) in RPBE. On average rev-vdW-DF2 put the 7 from the gas 0.56 eV (77%) too low, the 5 splittings on the surface 0.29 eV (31%) too low and the 3 recombinations 0.28 eV (22%) too high. In rev-vdW-DF2, 29 differences between them of over 0.2 eV (0.87 on average) were 58% off, and 86% had the right sign. So rev-vdW-DF2 missed our pass mark (0.2 eV and 25%, with differences under 50% off and 85% right in sign). RPBE met it. Trends between faces are barely tested. No measured case had a halogen, a precursor or a large ligand, or was on Mo or a silicide.", "In all 26 whole reactions that were checked against tabulated enthalpies (of metal halides, carbonyls and RuO₄), all four methods put the way from the gaseous precursor to the film too far uphill, by a mean 1.6 to 1.9 eV a molecule (47% to 57% of the mean size). Their spread doesn't show this error, and how it's shared among the steps is unknown.", "A random 162 steps were searched again on PET-MAD alone, about three times as hard and from another seed. In rev-vdW-DF2 its top was over 0.1 eV lower (about 14% of a typical barrier) in 24, and that much higher in 11. Only 10 of the lower ones were converged saddles that lead to the products, and those were at most 0.5 eV lower.", "As a test of the program alone, VASP made r²SCAN+rVV10 single points on the same structures for 1099 steps of smaller fragments without spin. Its barriers differed from our DFT code's by a mean 0.004 eV (0.6% of their mean size), and by at most 0.03."], "outcome": "On the lowest proposed path DFT couldn't converge this step's saddle, so the barrier is only an estimate, which may be too high or too low. The top is no stationary point: DFT relaxed it with its reacting coordinates held where PET-MAD's path was highest, and with springs on any other bond within the adsorbate that was about to part. Its distances from the slab were held too, as a first relaxation slid away from that point or was otherwise unsound. ", "reaction_energy_eV": {"rev-vdW-DF2": 1.2, "r²SCAN+rVV10": 1.42, "optB88-vdW": 1.22, "RPBE": 1.56, "range": "0.36 eV, 27% of their mean size (0.22 eV without RPBE)", "signs": "agree"}, "in_rev-vdW-DF2": {"apart": {"Ru(Cp)*": "Ru to 2 Al and 2 Ru", "H*": "H to 2 Ru", "Ru*": "Ru to 2 Al and 2 Ru", "CpH*": "C to 1 Ru (×4)"}, "at_the_top": {"bonds_to_the_slab_Å": {"Ru1–Ru(s)": [2.31, 2.31], "Ru1–Al(s)": [2.57, 2.66], "C2–Al(s)": [2.15], "C2–Ru(s)": [2.35], "C4–Al(s)": [2.32], "C4–Ru(s)": [2.36]}, "own_bonds_Å": {"C2–C4": 1.48, "C4–C6": 1.46, "C6–C8": 1.37, "C2–C10": 1.53, "C8–C10": 1.49, "C10–H12": 1.14}, "bader_charge_e": -1.29, "bader_charges_e": {"Ru1": -0.69, "C2": -0.41, "C4": -0.28, "C6": -0.06, "C8": -0.08, "C10": 0.02}, "work_function_eV": {"clean": 4.91, "with_it": 3.95}, "d_band_centre_of_the_bonded_atoms_when_clean_eV": -0.83, "largest_move_of_a_slab_atom_Å": 0.2, "wavenumbers_cm-1": "34i 77 95 137 152 180 206 224 246 354 520 634 664 730 772 822 851 879 897 942 972 977 1063 1075 1130 1190 1226 1320 1337 1480 2384 2529 2583 2933 3085 3108", "structure_Å": "Ru1 0.00 0.00 1.54; C2 -4.32 -1.42 1.82; H3 -5.36 -1.84 2.02; C4 -3.19 -2.37 1.89; H5 -3.39 -3.49 1.95; C6 -2.15 -1.78 2.72; H7 -1.26 -2.33 3.04; C8 -2.53 -0.53 3.13; H9 -1.98 0.10 3.83; C10 -3.89 -0.19 2.61; H11 -4.59 0.08 3.42; H12 -3.86 0.77 1.99; Al(s) -1.72 1.19 0.04; Al(s) 1.82 -1.32 0.12; Ru(s) -0.90 -1.44 -0.03; Ru(s) 1.02 1.29 -0.07; Al(s) -3.46 -1.31 -0.15; Ru(s) -5.95 -1.36 0.12; Ru(s) -2.55 -3.73 0.07"}}, "run_times": ["a search for a fragment's poses with the learned potential PET-MAD (75 atoms): 329 s on 16 vCPUs (AMD EPYC).", "a search for a step's saddles with the learned potential PET-MAD (76 atoms): 2,797 s on 16 vCPUs (AMD EPYC).", "rev-vdW-DF2 search for a saddle and its ends in our DFT code, with the learned potential PET-MAD choosing the steps (76 atoms): 1,185 s on 16 vCPUs (AMD EPYC).", "rev-vdW-DF2 relaxation of a slab in our DFT code (64 atoms): 22 s on 16 vCPUs (AMD EPYC).", "rev-vdW-DF2 single point on a slab in our DFT code, with a search for lower electronic states, 3 runs (64 to 76 atoms): 15 to 615 s each on 16 vCPUs (AMD EPYC, Intel Xeon).", "r²SCAN+rVV10 single point on a slab in our DFT code, with a search for lower electronic states, 2 runs (64 to 76 atoms): 139 to 202 s each on 16 vCPUs (Intel Xeon).", "optB88-vdW single point on a slab in our DFT code, with a search for lower electronic states, 2 runs (64 to 76 atoms): 29 to 67 s each on 16 vCPUs (AMD EPYC, Intel Xeon).", "RPBE single point on a slab in our DFT code, with a search for lower electronic states, 2 runs (64 to 76 atoms): 24 to 40 s each on 16 vCPUs (AMD EPYC, Intel Xeon).", "searches for saddles and their ends with a learned potential, and not DFT (76 atoms): 23 s on one shared H100.", "rev-vdW-DF2 relaxation of a held top in our DFT code, with the learned potential PET-MAD choosing the steps (76 atoms): 216 s on 16 vCPUs (Intel Xeon).", "rev-vdW-DF2 force constants of an adsorbate by finite differences in our DFT code, 2 runs (76 atoms): 380 to 445 s each on 16 vCPUs (AMD EPYC)."]}